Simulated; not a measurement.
{"formula": "Nb2Co3Ir3", "space_group": "P-6m2", "property": "orbital make-up of the electronic states", "method": {"name": "r²SCAN, with Löwdin's projections of the states", "program": "our DFT code", "known_error": "In our tests on 61 crystals, our DFT code and VASP agreed within 0.05 eV on a centre and 1 point on a share nine times in ten, but another choice of orbitals often changes a share by 10 to 60% of itself, and typically moves a centre by 0.1 eV, or by 0.3 for an early metal's d and 0.7 for a metal's p."}, "notes": ["Our DFT code projects the states on free atoms' orbitals, made orthogonal by Löwdin's method, and our own script averages over energy, so counts and shares are approximate.", "A shell's centre is the mean energy of the middle 80% of its filled states, over all its element's atoms, and its marks are the means around their 10% and 90% points. Its count includes its share of the bonds, so a formally empty shell has one too.", "Energies are from the Fermi level, and states are counted down to −12 eV, or −17 for Nb 4d. A shell may have gaps between its marks, so its centre is a mean and needn't be a level. Weight in a distant band can pull a mark far out, and the centre too.", "Densities of states are of both spins, and are converged to about 5%, except beside narrow peaks and in dips. Those at the Fermi level are averaged over about 0.1 eV, so beside a steep edge they take in its tail.", "The rest of the states lies in shells that aren't named, such as most elements' outer s, or in no orbital, as between the atoms. Most metals' empty p shells aren't projected on, so their neighbours' counts and shares take in part of that weight.", "These states are calculated without spin–orbit coupling, which would split Ir 5d.", "The remaining notes are on the crystal's structure and ground state.", "r²SCAN puts the magnetic metals Cr, Fe and Co too low in energy beside many of their compounds, so one that has been made can seem unstable, most of all where that element is among its competing phases.", "r²SCAN can give a metal moments that are too large, or that the real one lacks, and can choose the wrong order."], "caution": "The crystal's structure or ground state is in some doubt; see the notes after the results.", "values": {"filled_shells": {"Nb 4d": {"electrons_per_atom": 4.3, "centre_eV": -3.11, "lower_mark_eV": -5.8, "upper_mark_eV": -0.7}, "Co 3d": {"electrons_per_atom": 7.7, "centre_eV": -2.26, "lower_mark_eV": -4.4, "upper_mark_eV": -0.7}, "Ir 5d": {"electrons_per_atom": 7.9, "centre_eV": -3.54, "lower_mark_eV": -5.8, "upper_mark_eV": -1.1}}, "states_at_the_fermi_level_per_eV_per_atom": 0.49, "mean_states_per_eV_per_atom_in_ranges_from_the_fermi_level": {"−1.5 to 0 eV": 1.18, "−0.3 to 0 eV": 0.5, "0 to 0.3 eV": 0.42, "0 to 1.5 eV": 0.64}, "shares_at_the_fermi_level_percent": {"Co 3d": 44, "Ir 5d": 21, "Nb 4d": 18, "the rest": 17}, "states_at_the_fermi_level_per_eV_per_atom_of_its_element": {"Nb 4d": 0.36, "Co 3d": 0.58, "Ir 5d": 0.27}}, "structure": {"cell": {"a": 5.448, "c": 4.303}, "sites": [["Nb", "1a", 0, 0, 0], ["Nb", "1d", "1/3", "2/3", 0.5], ["Co", "3j", 0.4999, 0.5001, 0], ["Ir", "3k", 0.8279, 0.1721, 0.5]], "relaxed_in": "r²SCAN", "starting_structure": "a calculated one from the Open Quantum Materials Database"}, "ground_state": {"method": "r²SCAN", "program": "our DFT code", "energy_above_hull_meV_per_atom": 9, "magnetic_order": "antiferromagnetic"}, "notes_on_the_results": {"notes": ["Within 1.5 eV of the Fermi level the density of states, per eV and atom and averaged over about 0.1 eV, is highest (1.74) at −1.40 eV. Within 1.5 eV of the Fermi level it is lowest (0.41) at +0.35 eV.", "The remaining notes are on the crystal's structure and ground state.", "A non-collinear magnetic order, of which none was calculated, is likely to be lower.", "In its magnetic order, a distortion strains the crystal by up to 0.3% and shifts atoms by up to 0.03 Å, which is averaged out in the structure that is given."]}, "run_times": {"this_property": ["Our DFT code, r²SCAN single point with density of states (16 atoms, 224 k-points, 1,260-point k-mesh for the density of states, spin-polarised): 5.5 min on 16 vCPUs (Intel Xeon)."]}}